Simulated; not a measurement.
{"formula": "AgZnNi2F8", "space_group": "C2/m", "property": "infrared spectrum", "method": {"name": "r²SCAN+U (U = 2.4 eV on Ni), from the harmonic vibrations at Γ and the Born charges, with those charges from Berry phases, and with the electronic permittivity in HSE06", "program": "dft", "known_error": "In our tests of r²SCAN on 200 measured infrared and Raman lines of 41 crystals, half of the frequencies were within 1.6% and nine in ten within 7%, soft ones worst, but no intensity was compared with a measurement; none of those tests was on a magnet."}, "notes": ["In our tests HSE06's electronic permittivity was 5% below the measured one in MnO, and 7 to 25% below PBEsol+U's in four oxides.", "By symmetry, the optical modes are 8Ag + 7Bg, seen in Raman spectra alone; and 6Au + 12Bu, seen in infrared spectra alone.", "Only a few kinds of bond are examined in naming a mode's motion, so it may also stretch others.", "The lines are at their harmonic, transverse frequencies. Stability away from Γ wasn't calculated. Intensities are areas, averaged over directions and for a mole of the formula as it's written. A relative one has the largest as 100, and is null where symmetry forbids the line. Brackets give the direction of the field that is absorbed. Only the main shares of the kinetic energy are given.", "The remaining notes are on the crystal's structure and ground state.", "r²SCAN+U can choose the wrong magnetic order, or give one to a crystal that really has none."], "caution": "The crystal's structure or ground state is in some doubt; see the notes after the results.", "values": {"infrared_active_lines": 18, "strongest_line_cm-1": 402, "its_intensity_km_per_mol": 706, "total_intensity_km_per_mol": 2729, "highest_polar_longitudinal_frequency_cm-1": 566, "lines": [{"frequency_cm-1": 44, "symmetry": "Bg", "relative_intensity": null, "raman_active": true, "kinetic_energy": "F 100%"}, {"frequency_cm-1": 96, "symmetry": "Bu (⊥ b)", "relative_intensity": 0, "raman_active": false, "kinetic_energy": "Ag 54%, Zn 32%"}, {"frequency_cm-1": 125, "symmetry": "Au (∥ b)", "relative_intensity": 0, "raman_active": false, "kinetic_energy": "Ag 42%, F 39%, Zn 19%"}, {"frequency_cm-1": 128, "symmetry": "Bu (⊥ b)", "relative_intensity": 1, "raman_active": false, "kinetic_energy": "Ni 37%, Ag 26%, F 19%"}, {"frequency_cm-1": 146, "symmetry": "Bg", "relative_intensity": null, "raman_active": true, "kinetic_energy": "F 77%, Ni 23%"}, {"frequency_cm-1": 161, "symmetry": "Au (∥ b)", "relative_intensity": 15, "raman_active": false, "kinetic_energy": "F 63%, Zn 31%"}, {"frequency_cm-1": 169, "symmetry": "Bg", "relative_intensity": null, "raman_active": true, "kinetic_energy": "Ni 64%, F 36%"}, {"frequency_cm-1": 176, "symmetry": "Bu (⊥ b)", "relative_intensity": 3, "raman_active": false, "kinetic_energy": "F 86%"}, {"frequency_cm-1": 181, "symmetry": "Bg", "relative_intensity": null, "raman_active": true, "kinetic_energy": "F 100%"}, {"frequency_cm-1": 184, "symmetry": "Au (∥ b)", "relative_intensity": 14, "raman_active": false, "kinetic_energy": "F 87%"}, {"frequency_cm-1": 189, "symmetry": "Ag", "relative_intensity": null, "raman_active": true, "kinetic_energy": "Ni 72%, F 28%"}, {"frequency_cm-1": 193, "symmetry": "Bu (⊥ b)", "relative_intensity": 18, "raman_active": false, "kinetic_energy": "F 62%, Zn 21%"}, {"frequency_cm-1": 215, "symmetry": "Bu (⊥ b)", "relative_intensity": 2, "raman_active": false, "kinetic_energy": "Zn 53%, Ag 29%, F 17%"}, {"frequency_cm-1": 241, "symmetry": "Au (∥ b)", "relative_intensity": 0, "raman_active": false, "kinetic_energy": "Ni 55%, Zn 27%"}, {"frequency_cm-1": 247, "symmetry": "Bg", "relative_intensity": null, "raman_active": true, "kinetic_energy": "F 99%"}, {"frequency_cm-1": 247, "symmetry": "Ag", "relative_intensity": null, "raman_active": true, "kinetic_energy": "F 88%"}, {"frequency_cm-1": 257, "symmetry": "Bg", "relative_intensity": null, "raman_active": true, "kinetic_energy": "F 99%", "motion": "stretches Ni–F"}, {"frequency_cm-1": 263, "symmetry": "Ag", "relative_intensity": null, "raman_active": true, "kinetic_energy": "Ni 74%, F 26%"}, {"frequency_cm-1": 268, "symmetry": "Bu (⊥ b)", "relative_intensity": 19, "raman_active": false, "kinetic_energy": "F 49%, Ni 37%"}, {"frequency_cm-1": 312, "symmetry": "Bu (⊥ b)", "relative_intensity": 57, "raman_active": false, "kinetic_energy": "F 72%, Ni 24%", "motion": "stretches Ni–F"}, {"frequency_cm-1": 322, "symmetry": "Bg", "relative_intensity": null, "raman_active": true, "kinetic_energy": "F 89%", "motion": "stretches Ni–F"}, {"frequency_cm-1": 342, "symmetry": "Bu (⊥ b)", "relative_intensity": 7, "raman_active": false, "kinetic_energy": "F 86%", "motion": "stretches Zn–F"}, {"frequency_cm-1": 342, "symmetry": "Ag", "relative_intensity": null, "raman_active": true, "kinetic_energy": "F 94%", "motion": "stretches Ni–F and Zn–F"}, {"frequency_cm-1": 343, "symmetry": "Bu (⊥ b)", "relative_intensity": 25, "raman_active": false, "kinetic_energy": "F 71%, Zn 16%"}, {"frequency_cm-1": 358, "symmetry": "Ag", "relative_intensity": null, "raman_active": true, "kinetic_energy": "F 91%"}, {"frequency_cm-1": 364, "symmetry": "Bu (⊥ b)", "relative_intensity": 24, "raman_active": false, "kinetic_energy": "F 87%", "motion": "stretches Ni–F"}, {"frequency_cm-1": 370, "symmetry": "Au (∥ b)", "relative_intensity": 0, "raman_active": false, "kinetic_energy": "F 87%", "motion": "stretches Zn–F and Ni–F"}, {"frequency_cm-1": 402, "symmetry": "Au (∥ b)", "relative_intensity": 100, "raman_active": false, "kinetic_energy": "F 83%", "motion": "stretches Ni–F"}, {"frequency_cm-1": 403, "symmetry": "Ag", "relative_intensity": null, "raman_active": true, "kinetic_energy": "F 81%, Ni 19%", "motion": "stretches Ni–F"}, {"frequency_cm-1": 446, "symmetry": "Bu (⊥ b)", "relative_intensity": 68, "raman_active": false, "kinetic_energy": "F 84%", "motion": "stretches Ni–F"}, {"frequency_cm-1": 466, "symmetry": "Ag", "relative_intensity": null, "raman_active": true, "kinetic_energy": "F 94%", "motion": "stretches Ni–F"}, {"frequency_cm-1": 493, "symmetry": "Bu (⊥ b)", "relative_intensity": 31, "raman_active": false, "kinetic_energy": "F 87%", "motion": "stretches Zn–F and Ni–F"}, {"frequency_cm-1": 515, "symmetry": "Ag", "relative_intensity": null, "raman_active": true, "kinetic_energy": "F 98%", "motion": "stretches Ni–F and Zn–F"}]}, "structure": {"cell": {"a": 6.753, "b": 6.711, "c": 6.414, "beta": 92.6}, "sites": [["Ag", "2a", 0, 0, 0], ["Zn", "2c", 0, 0, 0.5], ["Ni", "4i", 0.498, 0, 0.2582], ["F", "4g", 0, 0.3171, 0], ["F", "4h", 0, 0.3054, 0.5], ["F", "4i", 0.2022, 0, 0.2612], ["F", "4i", 0.2131, 0, 0.7174]], "relaxed_in": "r²SCAN+U (U = 2.4 eV on Ni)", "starting_structure": "a calculated one from the Alexandria database"}, "ground_state": {"method": "r²SCAN+U", "program": "dft", "energy_above_hull_meV_per_atom": 36, "magnetic_order": "antiferromagnetic", "kind_of_order_is_decided_in_this_method": false}, "notes_on_the_results": {"notes": ["The Born charges, as means over directions and each element's atoms, are 2.19 for Ag, 2.37 for Zn, 2.25 for Ni and −1.13 for F. A line's dipole needn't follow from the mean Born charges, since their principal values run from 1.65 to 2.60 for Ag and from −1.80 to −0.51 for F.", "The remaining notes are on the crystal's structure and ground state.", "The magnetic order is undecided, since the lowest states are too close to rank with confidence.", "The gap depends on the order: in r²SCAN+U and on the same k-points, another state, with a net moment of 3.0 μB per formula unit, has a gap that is 0.07 eV narrower.", "The crystal has moments on Ag, which has no U, and in our tests on such compounds the gap in r²SCAN+U was typically a third of HSE06's."]}, "run_times": {"this_property": ["r²SCAN+U finite-difference Γ-point phonons with their ground state (24 atoms, 128 k-points, spin-polarised): 23 min on 16 vCPUs (AMD EPYC).", "r²SCAN+U single point with Berry-phase polarisation, 23 runs (24 atoms, 192 k-points, spin-polarised): 31 s to 1.7 min each on 16 vCPUs, summing to 28 min.", "HSE06 single point (24 atoms, 32 k-points, spin-polarised): 73 s on 16 vCPUs (AMD EPYC).", "HSE06 DFPT permittivity and Born charges with their ground state (24 atoms, 32 k-points, spin-polarised): 79 min on 32 vCPUs (Intel Xeon).", "Together these used 56 vCPU-hours."]}}